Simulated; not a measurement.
{"formula": "Sc5P4Se", "space_group": "I4/m", "property": "plasma frequency and Fermi velocity", "method": {"name": "r²SCAN", "program": "The DFT code and BoltzTraP2 26.3.1", "known_error": "In our tests on 28 metals, its plasma frequencies missed the measured ones by 13% in the median and were mostly too high, most of all in the magnets Fe and FeSn, at 1.7 and 2.6 times the measured."}, "notes": ["BoltzTraP2 interpolated the bands from 168 irreducible k-points. The sums over the Fermi surface are at 300 K, without spin–orbit coupling. The plasma frequency is Drude's, unscreened. All electrons are taken to have one mean free path λ, which isn't calculated. Correlations that make electrons heavier are left out."], "structure": {"cell": {"a": 8.452, "c": 5.339}, "sites": [["Sc", "2a", 0, 0, 0], ["Sc", "8h", 0.1899, 0.3963, 0], ["P", "8h", 0.1025, 0.7016, 0], ["Se", "2b", 0, 0, 0.5]], "relaxed_in": "r²SCAN", "starting_structure": "a calculated one from the Alexandria database"}, "values": {"plasma_frequency_eV": 3.52, "rms_fermi_velocity_1e5_m_per_s": 6.79, "resistivity_times_mean_free_path_1e-16_ohm_m2": 27.4, "lowest_plasma_frequency_eV": 3.42, "highest_plasma_frequency_eV": 3.72, "resistivity_times_mean_free_path_along_best_axis_1e-16_ohm_m2": 24.6, "resistivity_times_mean_free_path_along_worst_axis_1e-16_ohm_m2": 29.1}, "ground_state": {"method": "r²SCAN", "program": "dft", "energy_above_hull_meV_per_atom": 4, "magnetic_order": "none"}, "notes_on_the_results": {"notes": ["The plasma frequency is 3.42 eV in the ab plane and 3.72 along c, with a root mean square of 3.52. On their own k-mesh, these sums have 0.20 states per eV and atom at the Fermi level.", "The resistivity times λ is 29.1 × 10⁻¹⁶ Ω m² in the ab plane and 24.6 along c, with a harmonic mean of 27.4."]}, "run_times": {"this_property": ["r²SCAN single point with band energies (10 atoms, 256 k-points, bands at 60 k-points): 15 s on 4 vCPUs (AMD EPYC).", "r²SCAN single point with band energies, 2 runs (10 atoms, 256 k-points): 9 s (bands at 168 k-points) and 14 s (bands at 320 k-points) on 16 vCPUs (AMD EPYC).", "BoltzTraP2, band interpolation and Boltzmann transport, 2 runs (10 atoms, 8 bands): 5 s (60 irreducible k-points) and 6 s (168 irreducible k-points) on 4 vCPUs (Intel Xeon).", "Together these used 7.9 vCPU-minutes."]}}